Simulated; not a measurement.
{"formula": "NiRhIr2", "space_group": "Pmm2", "property": "electric field gradients and quadrupole couplings", "method": {"name": "r²SCAN", "program": "our DFT code", "known_error": "These runs use our DFT code's usual PAW data, as the ground state did."}, "notes": ["The gradients are for atoms at rest. Vzz is the tensor's principal value of largest size. A coupling is the size of eQVzz/h, for the isotope's tabulated quadrupole moment Q (Stone, IAEA, INDC(NDS)-0833, 2021). A site's number counts its element's sites in the structure's order.", "Spin–orbit coupling is left out, which can move the gradients at and beside Ir. In our tests it moved some heavy elements' by next to nothing, and Bi's in Bi₂Se₃ by over half.", "The gradients are those of the magnetic state, whose order, uneven filling of the orbitals or slight distortion can give a site a gradient or an asymmetry that the structure's symmetry forbids. Where it makes a site's atoms differ, the largest is given. An NQR line leaves out the hyperfine field of that order, which would split it."], "caution": "Some of these results are doubtful; see the notes after them.", "structure": {"cell": {"a": 2.69, "b": 3.732, "c": 5.283}, "sites": [["Ni", "1a", 0, 0, 0], ["Rh", "1d", 0.5, 0.5, 0.2446], ["Ir", "1a", 0, 0, 0.5045], ["Ir", "1d", 0.5, 0.5, 0.756]], "relaxed_in": "r²SCAN", "starting_structure": "a calculated one from the Alexandria database"}, "values": {"sites": {"Ni": {"Vzz_1e21_V_per_m2": -2.57, "asymmetry": 0.63, "isotope": "61Ni", "quadrupole_coupling_size_MHz": 10.1, "highest_NQR_line_MHz": 5.36}, "Rh": {"Vzz_1e21_V_per_m2": -1.07, "asymmetry": 0.66}, "Ir1": {"Vzz_1e21_V_per_m2": 2.01, "asymmetry": 0.43, "Vzz_axis": "along a (towards a neighbouring Ir)", "isotope": "191Ir", "quadrupole_coupling_size_MHz": 39.7, "highest_NQR_line_MHz": 20.4}, "Ir2": {"Vzz_1e21_V_per_m2": -5.18, "asymmetry": 0.8, "Vzz_axis": "along a (towards a neighbouring Ir)", "isotope": "191Ir", "quadrupole_coupling_size_MHz": 102, "highest_NQR_line_MHz": 56.3}}}, "ground_state": {"method": "r²SCAN", "program": "our DFT code", "energy_above_hull_meV_per_atom": 28, "magnetic_order": "antiferromagnetic", "kind_of_order_is_decided_in_this_method": false}, "notes_on_the_results": {"notes": ["By Löwdin's projections in our DFT code, Ir1's d orbitals hold 7.83 electrons, and dxy + dx²−y² − (dxz + dyz)/2 − dz² is +0.08, with z along the axis of Vzz; Ir2's d orbitals hold 7.88 electrons, and dxy + dx²−y² − (dxz + dyz)/2 − dz² is 0.00, with z along the axis of Vzz. These counts move charge from anions to cations, so they compare only between sites with like neighbours, and to about 0.03 electron. A positive imbalance makes Vzz more positive, but uneven p orbitals, which aren't counted, often outweigh it.", "The gradient at Ir1 and Ir2 is less sure than the known error says.", "The gradient at Ni is less sure than the known error says. In our repeats of gradients over 0.3 × 10²¹ V/m² that passed our other checks, our DFT code's and VASP's sizes differed by over a quarter at 17 of 48 sites of Ni, against 4% of the sites of most other elements.", "At Ni and Rh, a coarser mesh of k-points may change the gradient by up to a quarter, or by 0.04 × 10²¹ V/m² where it is small.", "The remaining notes are on the crystal's structure and ground state.", "The magnetic order is undecided, since the lowest states are too close to rank with confidence. DFT often gives a metal weak moments that the real one lacks, so this one's may not be real."]}, "run_times": {"this_property": ["Our DFT code, r²SCAN single point with electric field gradients (8 atoms, 3,630 k-points, spin-polarised): 75 s on 16 vCPUs (AMD EPYC).", "Our DFT code, r²SCAN single point with electric field gradients on a coarser k-mesh as a check (8 atoms, 1,728 k-points, spin-polarised): 98 s on 16 vCPUs (Intel Xeon).", "Our DFT code, r²SCAN single point (8 atoms, 1,944 k-points, spin-polarised): 3.0 min on 16 vCPUs (Intel Xeon).", "Together these used 94 vCPU-minutes."]}}